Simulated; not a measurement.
{"material": "amorphous AlYO₃ on GaAs", "family": "amorphous insulators on silicon, germanium and other cubic channels", "design": {"channel": "GaAs", "host": "Al", "guest": "Y", "share": 0.5, "nitrogen": 0}, "what": "one cell of amorphous AlYO₃", "formula": "Al22Y22O66", "method": "Quenched from the melt with the learned potential PET-MAD, which also gave the vibrations, and relaxed with its cell in r²SCAN (our DFT code). The gap with vibrations is from one snapshot, so its difference from the gap at rest is noisy. A gap is at Γ. It passes over one filled level for every 20 anions, and up to as many empty ones that are spread over fewer than ten atoms. The optical permittivity is from r²SCAN in VASP.", "check_against_measurements": {"summary": "This method failed its check, against internal photoemission from one group on 12 channels and photoemission from seven groups on silicon. Between channels, a change in the insulator's conduction edge over the channel's valence edge was 0.68 eV off (root mean square), where 0.5 was allowed and predicting no change gives 0.70. A change of insulator was 0.69 eV off for electrons, against 0.64, and 0.87 for holes, against 0.92. Without silica, both were about twice as far off as predicting no change. Against internal photoemission, the conduction edges of insulators other than silica lay 0.5 eV too low on silicon, on average, and 0.5 eV too high on germanium. Barriers for holes were 0.7 eV too high on average, and Al₂O₃'s and HfO₂'s on silicon 0.9 to 2.3 eV too high. Nine of the alloy channels weren't compared, SiGe among them. The channel's gap, which the barrier for electrons subtracts, is unchecked, as are the density, the permittivity and the bonds.", "properties": {}}, "caveats": ["By our own rule, a cell is partly crystallised if its cations' strongest Bragg peak is over half a perfect crystal's. Glassy ones have 0.15 to 0.4 of it, and some lie between.", "The hybrid's gaps of these glasses can miss those of real films by about 2 eV either way. Silica's is 9.9 eV against a measured 8.9 (Afanas'ev and Stesmans, 2000)."], "quench_ps": 13.8, "partly_crystallised": false, "density_g_cm3": 3.924, "optical_permittivity_zz": 3.146, "gap_ev": {"r2scan": 4.288, "hse06": 5.331, "dielectric_dependent_pbe0": 6.699, "dielectric_dependent_pbe0_with_vibrations": 6.468}, "cations": {"Al": {"anions_around": 4.136, "median_bond_angstrom": 1.778}, "Y": {"anions_around": 6.318, "median_bond_angstrom": 2.307}}, "largest_force_left_ev_angstrom": 0.017, "structure_from_learned_potential": {"lattice_angstrom": [[11.556, 0.0, 0.0], [0.0, 11.556, 0.0], [0.0, 0.0, 11.556]], "sites_fractional": [["Al", 0.9544, 0.026, 0.2977], ["O", 0.9138, 0.8396, 0.0922], ["O", 0.5616, 0.0526, 0.2955], ["Al", 0.3199, 0.3352, 0.4975], ["O", 0.8862, 0.6306, 0.453], ["O", 0.8755, 0.7119, 0.7324], ["O", 0.8039, 0.3008, 0.8675], ["Y", 0.5458, 0.4494, 0.3024], ["O", 0.5661, 0.2869, 0.1967], ["O", 0.7563, 0.5501, 0.1721], ["O", 0.5354, 0.6189, 0.0894], ["O", 0.3296, 0.2016, 0.1978], ["O", 0.2103, 0.8059, 0.4461], ["O", 0.3942, 0.7066, 0.5032], ["Y", 0.5646, 0.7829, 0.991], ["Al", 0.9574, 0.2931, 0.2543], ["Y", 0.2247, 0.4194, 0.2705], ["O", 0.2836, 0.446, 0.595], ["Al", 0.3574, 0.8485, 0.4255], ["Y", 0.3879, 0.1037, 0.354], ["O", 0.9758, 0.4088, 0.3468], ["Al", 0.434, 0.2894, 0.1268], ["Al", 0.7006, 0.9869, 0.8857], ["O", 0.9669, 0.6556, 0.2467], ["Y", 0.7009, 0.1926, 0.2769], ["O", 0.2724, 0.0366, 0.7224], ["O", 0.6947, 0.9351, 0.0258], ["O", 0.0666, 0.754, 0.6001], ["O", 0.7208, 0.1669, 0.6505], ["Y", 0.1041, 0.122, 0.8026], ["Y", 0.432, 0.4974, 0.9693], ["O", 0.5057, 0.6434, 0.8359], ["O", 0.1323, 0.2842, 0.6937], ["O", 0.6678, 0.3325, 0.4047], ["Al", 0.355, 0.2698, 0.8595], ["Al", 0.0603, 0.4047, 0.0278], ["O", 0.6546, 0.8635, 0.8062], ["Y", 0.72, 0.3477, 0.5865], ["O", 0.3475, 0.9766, 0.5155], ["O", 0.3215, 0.9317, 0.2924], ["O", 0.5337, 0.0232, 0.6543], ["Y", 0.3907, 0.0277, 0.8877], ["Al", 0.5837, 0.1643, 0.7371], ["O", 0.0989, 0.5235, 0.733], ["O", 0.5924, 0.3202, 0.7382], ["Al", 0.9923, 0.5571, 0.3657], ["Al", 0.5418, 0.7155, 0.4793], ["Y", 0.6985, 0.6656, 0.7697], ["Y", 0.7654, 0.6698, 0.3116], ["O", 0.3871, 0.4335, 0.1554], ["Al", 0.7906, 0.9118, 0.1389], ["O", 0.9026, 0.3532, 0.6032], ["O", 0.1575, 0.5071, 0.0935], ["Y", 0.056, 0.7032, 0.7822], ["Al", 0.6369, 0.9068, 0.6573], ["Al", 0.1933, 0.6473, 0.0457], ["O", 0.071, 0.7056, 0.9754], ["Al", 0.3887, 0.0842, 0.6259], ["O", 0.1953, 0.2897, 0.419], ["O", 0.2555, 0.1704, 0.9207], ["O", 0.0957, 0.9013, 0.8119], ["O", 0.1447, 0.5704, 0.3799], ["O", 0.0338, 0.0784, 0.983], ["O", 0.7336, 0.6687, 0.9657], ["O", 0.9513, 0.4936, 0.9688], ["O", 0.4438, 0.2908, 0.9782], ["O", 0.7495, 0.4853, 0.7416], ["O", 0.2683, 0.7312, 0.7158], ["O", 0.2667, 0.973, 0.0445], ["O", 0.0381, 0.2959, 0.9193], ["O", 0.4149, 0.8486, 0.8873], ["O", 0.387, 0.4144, 0.3866], ["Y", 0.2273, 0.6278, 0.544], ["O", 0.6111, 0.607, 0.4002], ["Y", 0.0767, 0.8978, 0.0059], ["Y", 0.941, 0.4104, 0.7838], ["Y", 0.1759, 0.1369, 0.0999], ["O", 0.2192, 0.7637, 0.1463], ["O", 0.624, 0.4482, 0.9604], ["Y", 0.0327, 0.2521, 0.5237], ["Y", 0.1963, 0.8905, 0.6335], ["O", 0.9596, 0.1707, 0.3522], ["O", 0.6296, 0.7639, 0.5952], ["O", 0.6995, 0.8329, 0.2356], ["O", 0.7814, 0.9437, 0.6193], ["O", 0.9513, 0.9015, 0.3898], ["O", 0.5885, 0.0877, 0.8725], ["O", 0.078, 0.3049, 0.1543], ["Al", 0.6826, 0.3843, 0.8394], ["Al", 0.2053, 0.4156, 0.7211], ["O", 0.513, 0.8371, 0.3871], ["O", 0.8398, 0.2698, 0.1625], ["Y", 0.0938, 0.8072, 0.3011], ["O", 0.305, 0.4083, 0.8347], ["Al", 0.3696, 0.7165, 0.8285], ["O", 0.3922, 0.202, 0.5229], ["Al", 0.8361, 0.0716, 0.6852], ["Al", 0.5635, 0.9033, 0.2606], ["Y", 0.8789, 0.1903, 0.99], ["Al", 0.3248, 0.8792, 0.149], ["O", 0.0799, 0.9924, 0.2119], ["O", 0.8263, 0.0385, 0.2124], ["O", 0.3037, 0.6416, 0.9458], ["O", 0.8293, 0.0534, 0.841], ["Al", 0.6678, 0.5581, 0.0511], ["O", 0.9809, 0.1017, 0.6451], ["O", 0.4233, 0.1819, 0.7539], ["Y", 0.9068, 0.6474, 0.0626], ["Y", 0.8923, 0.7928, 0.5587], ["O", 0.4759, 0.8695, 0.1375]]}, "structure_after_r2scan": {"lattice_angstrom": [[11.637, 0.147, 0.016], [0.147, 11.556, 0.136], [0.016, 0.136, 11.348]], "sites_fractional": [["Al", 0.9544, 0.0219, 0.2996], ["O", 0.9045, 0.8424, 0.0832], ["O", 0.5639, 0.051, 0.2902], ["Al", 0.3196, 0.3351, 0.4973], ["O", 0.8866, 0.6245, 0.4579], ["O", 0.8819, 0.6852, 0.7397], ["O", 0.807, 0.3104, 0.8538], ["Y", 0.5379, 0.4547, 0.2951], ["O", 0.5584, 0.2881, 0.1988], ["O", 0.7654, 0.5435, 0.1726], ["O", 0.5407, 0.6045, 0.1022], ["O", 0.3269, 0.2012, 0.197], ["O", 0.2118, 0.8084, 0.4506], ["O", 0.3966, 0.7096, 0.5133], ["Y", 0.5642, 0.7773, 0.9964], ["Al", 0.9569, 0.2932, 0.2469], ["Y", 0.2208, 0.4205, 0.2686], ["O", 0.2912, 0.4481, 0.5943], ["Al", 0.3565, 0.8516, 0.4313], ["Y", 0.3929, 0.1041, 0.3547], ["O", 0.9832, 0.4075, 0.3395], ["Al", 0.4288, 0.2892, 0.1261], ["Al", 0.6996, 0.9864, 0.8919], ["O", 0.964, 0.6568, 0.2478], ["Y", 0.6978, 0.193, 0.2736], ["O", 0.2745, 0.0332, 0.7302], ["O", 0.6835, 0.9332, 0.0346], ["O", 0.065, 0.7559, 0.6029], ["O", 0.7222, 0.1644, 0.65], ["Y", 0.1112, 0.1342, 0.8012], ["Y", 0.4349, 0.4963, 0.9665], ["O", 0.5056, 0.6439, 0.837], ["O", 0.1519, 0.2785, 0.6768], ["O", 0.6694, 0.3339, 0.3986], ["Al", 0.3562, 0.2703, 0.8615], ["Al", 0.064, 0.4083, 0.0139], ["O", 0.6586, 0.864, 0.8096], ["Y", 0.7206, 0.346, 0.5807], ["O", 0.3437, 0.9793, 0.5196], ["O", 0.3212, 0.9379, 0.2942], ["O", 0.5365, 0.025, 0.6505], ["Y", 0.3913, 0.0274, 0.8953], ["Al", 0.5821, 0.1632, 0.7343], ["O", 0.1025, 0.5242, 0.7204], ["O", 0.5889, 0.3181, 0.7332], ["Al", 0.9927, 0.5549, 0.3672], ["Al", 0.5421, 0.7164, 0.4838], ["Y", 0.6961, 0.6665, 0.7705], ["Y", 0.762, 0.6583, 0.316], ["O", 0.3792, 0.4334, 0.1489], ["Al", 0.7861, 0.9117, 0.1443], ["O", 0.9039, 0.3584, 0.5966], ["O", 0.154, 0.5066, 0.0911], ["Y", 0.0635, 0.7001, 0.7888], ["Al", 0.6418, 0.9098, 0.6574], ["Al", 0.1965, 0.6482, 0.053], ["O", 0.0749, 0.7118, 0.9843], ["Al", 0.3877, 0.0833, 0.629], ["O", 0.1969, 0.2914, 0.4172], ["O", 0.258, 0.174, 0.9285], ["O", 0.0876, 0.9003, 0.8102], ["O", 0.1416, 0.5764, 0.3828], ["O", 0.0377, 0.0892, 0.9806], ["O", 0.7302, 0.6656, 0.9675], ["O", 0.9555, 0.5045, 0.9587], ["O", 0.4497, 0.2905, 0.9761], ["O", 0.7347, 0.4881, 0.7272], ["O", 0.2639, 0.7345, 0.7209], ["O", 0.2624, 0.9668, 0.0447], ["O", 0.0393, 0.3087, 0.8981], ["O", 0.4182, 0.8483, 0.8883], ["O", 0.3828, 0.4154, 0.3817], ["Y", 0.2291, 0.6302, 0.5496], ["O", 0.6066, 0.6038, 0.4045], ["Y", 0.0667, 0.9037, 0.0042], ["Y", 0.9284, 0.4399, 0.7696], ["Y", 0.1753, 0.1299, 0.1081], ["O", 0.2275, 0.7546, 0.1602], ["O", 0.6274, 0.4465, 0.9574], ["Y", 0.0348, 0.2538, 0.5193], ["Y", 0.1873, 0.8971, 0.6361], ["O", 0.9687, 0.1683, 0.3462], ["O", 0.6368, 0.7676, 0.594], ["O", 0.6999, 0.8274, 0.2426], ["O", 0.788, 0.9422, 0.6255], ["O", 0.9533, 0.8983, 0.3967], ["O", 0.5872, 0.0869, 0.8734], ["O", 0.0722, 0.3025, 0.1403], ["Al", 0.6778, 0.3842, 0.8312], ["Al", 0.2066, 0.4125, 0.717], ["O", 0.5105, 0.8397, 0.391], ["O", 0.8372, 0.2694, 0.1587], ["Y", 0.0929, 0.797, 0.3075], ["O", 0.3005, 0.4086, 0.8373], ["Al", 0.3698, 0.7203, 0.8304], ["O", 0.3943, 0.2014, 0.5221], ["Al", 0.8401, 0.071, 0.6897], ["Al", 0.5636, 0.9018, 0.2611], ["Y", 0.8842, 0.2018, 0.9815], ["Al", 0.3228, 0.8746, 0.1547], ["O", 0.0749, 0.9816, 0.2086], ["O", 0.8239, 0.0351, 0.2186], ["O", 0.3059, 0.6431, 0.9501], ["O", 0.8274, 0.0539, 0.8493], ["Al", 0.6731, 0.5494, 0.0531], ["O", 0.9828, 0.1056, 0.6483], ["O", 0.4213, 0.1809, 0.7545], ["Y", 0.906, 0.6507, 0.0621], ["Y", 0.892, 0.7863, 0.5624], ["O", 0.4736, 0.8626, 0.1415]]}, "run_times": ["r²SCAN and HSE06 on the channel's crystal in our DFT code (8 atoms): 46 s on 16 vCPUs (Intel Xeon).", "melt, quench and vibrations of the glass with PET-MAD, 6 runs (110 atoms): 1,494 to 2,301 s each on 4 vCPUs (AMD EPYC).", "r²SCAN relaxation of the glass in our DFT code, 6 runs (110 atoms): 90 to 662 s each on 16 vCPUs (AMD EPYC, Intel Xeon).", "levels of the glass in our DFT code, once with HSE06 and twice with dielectric-dependent PBE0, 6 runs (110 atoms): 173 to 328 s each on 16 vCPUs (AMD EPYC, Intel Xeon).", "melt and quench of the insulator on the channel with PET-MAD, 10 runs (240 atoms): 968 to 1,513 s each on 16 vCPUs (AMD EPYC, Intel Xeon).", "r²SCAN relaxation of the stack in our DFT code, 10 runs (240 atoms): 226 to 551 s each on 16 vCPUs (Intel Xeon)."]}